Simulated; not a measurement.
{"series": "Ions by the loss of H from MoH₅₋ₙClₙ, in the gas", "what_changes": "the number of H ligands that Cl replaces, n", "about": "These values are gathered from the members' own records, and the series may have further members that aren't given here. A pair of members is compared in the methods that have both. The methods disagree on it if two put it in opposite orders, each by more than any stated margin, and it's otherwise too close to tell if one is within that margin. Signs are counted likewise. A percentage is null where the mean size is within the margin. Agreement between methods doesn't show that they're right.", "quantities": [{"quantity": "the threshold at 0 K of dissociative attachment, with the electron on what is lost, in eV", "methods_and_checks": ["A threshold is the least energy that an electron has to bring for the parts at rest, with no barrier or resonance calculated, and a negative one means that the step gives out energy. Single points in PySCF, in a triple-zeta basis with diffuse functions (quadruple zeta for CCSD(T)), on ωB97X-D3(BJ) structures, with a shared spin–orbit shift and, unless the value is vertical, zero-point energy. A member may never have been made. Each ion has the lowest form that any start reached. Other isomers weren't searched for, and may lie lower. Thresholds of attachment aren't checked against measurements."], "members": [{"member": "e⁻ + MoH5 → MoH4 + H⁻", "ωB97M-V": 1.31, "PBE0-D3(BJ)": 1.45, "r²SCAN-D4": 1.42, "B2GP-PLYP-D3(BJ)": 1.56, "CCSD(T)": 1.44}, {"member": "e⁻ + MoH2Cl3 → MoHCl3 + H⁻", "ωB97M-V": 1.11, "PBE0-D3(BJ)": 1.24, "r²SCAN-D4": 1.21, "B2GP-PLYP-D3(BJ)": 1.35, "CCSD(T)": 1.2}, {"member": "e⁻ + MoHCl4 → MoCl4 + H⁻", "ωB97M-V": 0.47, "PBE0-D3(BJ)": 0.65, "r²SCAN-D4": 0.69, "B2GP-PLYP-D3(BJ)": 0.78, "CCSD(T)": 0.62}], "agreement": {"margin": 0.05, "all methods": {"on_each_member's_sign": {"agree": 3, "disagree": 0}, "on_each_pair's_order": {"agree": 3, "disagree": 0}}, "PBE0-D3(BJ) against ωB97M-V": {"on_each_member's_sign": {"agree": 3, "disagree": 0}, "on_each_pair's_order": {"agree": 3, "disagree": 0}, "mean_difference": 0.15, "mean_absolute_difference_as_percent_of_the_mean_size": 15.6, "mean_absolute_difference_in_changes_between_members_as_percent_of_their_mean_size": 6.0}, "r²SCAN-D4 against ωB97M-V": {"on_each_member's_sign": {"agree": 3, "disagree": 0}, "on_each_pair's_order": {"agree": 3, "disagree": 0}, "mean_difference": 0.143, "mean_absolute_difference_as_percent_of_the_mean_size": 14.9, "mean_absolute_difference_in_changes_between_members_as_percent_of_their_mean_size": 14.3}, "B2GP-PLYP-D3(BJ) against ωB97M-V": {"on_each_member's_sign": {"agree": 3, "disagree": 0}, "on_each_pair's_order": {"agree": 3, "disagree": 0}, "mean_difference": 0.267, "mean_absolute_difference_as_percent_of_the_mean_size": 27.7, "mean_absolute_difference_in_changes_between_members_as_percent_of_their_mean_size": 8.3}, "CCSD(T) against ωB97M-V": {"on_each_member's_sign": {"agree": 3, "disagree": 0}, "on_each_pair's_order": {"agree": 3, "disagree": 0}, "mean_difference": 0.123, "mean_absolute_difference_as_percent_of_the_mean_size": 12.8, "mean_absolute_difference_in_changes_between_members_as_percent_of_their_mean_size": 7.1}}}, {"quantity": "the threshold at 0 K of dissociative ionisation, in eV", "methods_and_checks": ["A threshold is the least energy that an electron has to bring for the parts at rest, with no barrier or resonance calculated, and a negative one means that the step gives out energy. Single points in PySCF, in a triple-zeta basis with diffuse functions (quadruple zeta for CCSD(T)), on ωB97X-D3(BJ) structures, with a shared spin–orbit shift and, unless the value is vertical, zero-point energy. A member may never have been made. Each ion has the lowest form that any start reached. Other isomers weren't searched for, and may lie lower. The check that follows covers only the members that are marked as within it. On 16 measured thresholds of dissociative ionisation (of halomethanes, three hydrides and three carbonyls), ωB97M-V is off by a mean of 0.25 eV (2.1%), which passes the limit of 3% that was set beforehand, as do its trends."], "members": [{"member": "e⁻ + MoH5 → MoH4⁺ (rearranged) + H + 2 e⁻", "note": "MoH4⁺ has 1 new H–H contact at a bonding distance (0.80 Å). So this value isn't comparable with an intact ion's.", "ωB97M-V": 10.0, "PBE0-D3(BJ)": 9.94, "r²SCAN-D4": 10.18, "B2GP-PLYP-D3(BJ)": 9.95, "CCSD(T)": 10.06}, {"member": "e⁻ + MoH2Cl3 → MoHCl3⁺ + H + 2 e⁻", "ωB97M-V": 10.9, "PBE0-D3(BJ)": 10.73, "r²SCAN-D4": 10.64, "B2GP-PLYP-D3(BJ)": 10.61, "CCSD(T)": 10.8}, {"member": "e⁻ + MoHCl4 → MoCl4⁺ + H + 2 e⁻", "ωB97M-V": 10.21, "PBE0-D3(BJ)": 10.03, "r²SCAN-D4": 9.98, "B2GP-PLYP-D3(BJ)": 9.9, "CCSD(T)": 10.14}], "agreement": {"margin": 0.05, "all methods": {"on_each_member's_sign": {"agree": 3, "disagree": 0}, "on_each_pair's_order": {"agree": 2, "disagree": 1}}, "PBE0-D3(BJ) against ωB97M-V": {"on_each_member's_sign": {"agree": 3, "disagree": 0}, "on_each_pair's_order": {"agree": 3, "disagree": 0}, "mean_difference": -0.137, "mean_absolute_difference_as_percent_of_the_mean_size": 1.3, "mean_absolute_difference_in_changes_between_members_as_percent_of_their_mean_size": 13.3}, "r²SCAN-D4 against ωB97M-V": {"on_each_member's_sign": {"agree": 3, "disagree": 0}, "on_each_pair's_order": {"agree": 2, "disagree": 1}, "mean_difference": -0.103, "mean_absolute_difference_as_percent_of_the_mean_size": 2.2, "mean_absolute_difference_in_changes_between_members_as_percent_of_their_mean_size": 48.9}, "B2GP-PLYP-D3(BJ) against ωB97M-V": {"on_each_member's_sign": {"agree": 3, "disagree": 0}, "on_each_pair's_order": {"agree": 2, "disagree": 0, "too_close_to_tell": 1}, "mean_difference": -0.217, "mean_absolute_difference_as_percent_of_the_mean_size": 2.1, "mean_absolute_difference_in_changes_between_members_as_percent_of_their_mean_size": 28.9}, "CCSD(T) against ωB97M-V": {"on_each_member's_sign": {"agree": 3, "disagree": 0}, "on_each_pair's_order": {"agree": 3, "disagree": 0}, "mean_difference": -0.0367, "mean_absolute_difference_as_percent_of_the_mean_size": 0.7, "mean_absolute_difference_in_changes_between_members_as_percent_of_their_mean_size": 17.8}}}, {"quantity": "the threshold at 0 K of dissociative attachment, with the electron on what remains, in eV", "methods_and_checks": ["A threshold is the least energy that an electron has to bring for the parts at rest, with no barrier or resonance calculated, and a negative one means that the step gives out energy. Single points in PySCF, in a triple-zeta basis with diffuse functions (quadruple zeta for CCSD(T)), on ωB97X-D3(BJ) structures, with a shared spin–orbit shift and, unless the value is vertical, zero-point energy. A member may never have been made. Each ion has the lowest form that any start reached. Other isomers weren't searched for, and may lie lower. Thresholds of attachment aren't checked against measurements."], "members": [{"member": "e⁻ + MoH5 → MoH4⁻ + H", "ωB97M-V": 0.8, "PBE0-D3(BJ)": 0.81, "r²SCAN-D4": 0.94, "B2GP-PLYP-D3(BJ)": 0.9, "CCSD(T)": 0.86}, {"member": "e⁻ + MoH2Cl3 → MoHCl3⁻ + H", "ωB97M-V": -0.7, "PBE0-D3(BJ)": -0.58, "r²SCAN-D4": -0.39, "B2GP-PLYP-D3(BJ)": -0.51, "CCSD(T)": -0.56}, {"member": "e⁻ + MoHCl4 → MoCl4⁻ + H", "ωB97M-V": -1.69, "PBE0-D3(BJ)": -1.47, "r²SCAN-D4": -1.14, "B2GP-PLYP-D3(BJ)": -1.38, "CCSD(T)": -1.49}], "agreement": {"margin": 0.05, "all methods": {"on_each_member's_sign": {"agree": 3, "disagree": 0}, "on_each_pair's_order": {"agree": 3, "disagree": 0}}, "PBE0-D3(BJ) against ωB97M-V": {"on_each_member's_sign": {"agree": 3, "disagree": 0}, "on_each_pair's_order": {"agree": 3, "disagree": 0}, "mean_difference": 0.117, "mean_absolute_difference_as_percent_of_the_mean_size": 11.0, "mean_absolute_difference_in_changes_between_members_as_percent_of_their_mean_size": 8.4}, "r²SCAN-D4 against ωB97M-V": {"on_each_member's_sign": {"agree": 3, "disagree": 0}, "on_each_pair's_order": {"agree": 3, "disagree": 0}, "mean_difference": 0.333, "mean_absolute_difference_as_percent_of_the_mean_size": 31.3, "mean_absolute_difference_in_changes_between_members_as_percent_of_their_mean_size": 16.5}, "B2GP-PLYP-D3(BJ) against ωB97M-V": {"on_each_member's_sign": {"agree": 3, "disagree": 0}, "on_each_pair's_order": {"agree": 3, "disagree": 0}, "mean_difference": 0.2, "mean_absolute_difference_as_percent_of_the_mean_size": 18.8, "mean_absolute_difference_in_changes_between_members_as_percent_of_their_mean_size": 8.4}, "CCSD(T) against ωB97M-V": {"on_each_member's_sign": {"agree": 3, "disagree": 0}, "on_each_pair's_order": {"agree": 3, "disagree": 0}, "mean_difference": 0.133, "mean_absolute_difference_as_percent_of_the_mean_size": 12.5, "mean_absolute_difference_in_changes_between_members_as_percent_of_their_mean_size": 5.6}}}]}